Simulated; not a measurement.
{"formula": "LaYCr2O8", "space_group": "I-4m2", "property": "lattice thermal conductivity", "of": {"temperature_K": 300}, "method": {"name": "harmonic phonons by finite displacements in r²SCAN+U", "program": "Our DFT code for the forces and phonopy 4.13 for the interpolation, with our own scripts for the force constants and sums", "known_error": "In our tests of r²SCAN, 11 of 136 crystals with a measured structure had an imaginary mode, and in 7 crystals whose lowest mode was at 20i to 73i cm⁻¹, VASP's lay within 9 cm⁻¹ of it."}, "notes": ["The remaining notes are on the crystal's structure and ground state.", "r²SCAN+U can choose the wrong magnetic order, or give one to a crystal that really has none."], "caution": "Some of these results are doubtful; see the notes after them.", "values": {"conductivity_W_per_m_K": null}, "structure": {"cell": {"a": 7.286, "c": 6.361}, "sites": [["La", "2a", 0, 0, 0], ["Y", "2c", 0, 0.5, 0.25], ["Cr", "2b", 0, 0, 0.5], ["Cr", "2d", 0, 0.5, 0.75], ["O", "8i", 0.1857, 0, 0.6629], ["O", "8i", 0.3257, 0, 0.0745]], "relaxed_in": "r²SCAN+U (U = 1 eV on Cr)", "starting_structure": "a calculated one from the Alexandria database"}, "ground_state": {"method": "r²SCAN+U", "program": "our DFT code", "energy_above_hull_meV_per_atom": 24, "magnetic_order": "ferromagnetic"}, "notes_on_the_results": {"notes": ["No conductivity was calculated, since the Boltzmann equation needs every phonon to be real.", "There are imaginary modes at 4 of the 4 wavevectors that were calculated. The lowest calculated mode is 922i cm⁻¹ at Γ. It has 100% of its kinetic energy on O, and moves the atoms mostly perpendicular to c. O moves furthest. So the crystal, as calculated, would distort at 0 K. But the noise in the force constants is put at 1.64 eV/Å², far above the usual. With a Hubbard U that can mean that the slightest shifts rearrange the electrons, so that the forces aren't proportional to them. The size of that frequency then means little.", "With a Hubbard U, so large an imaginary mode, beside unusually noisy force constants, probably means that the electrons' calculated state is itself unstable, or nearly so, to an order of charges or orbitals that its cell or symmetry leaves out. It then doesn't show that the real crystal distorts. So none of its frequencies counts as a value.", "The remaining notes are on the crystal's structure and ground state.", "In our tests on oxides of tetravalent or pentavalent Cr, so narrow a gap in r²SCAN with a U was typically a quarter of HSE06's. So it may be several times too narrow, though the only one that we could set against measurement was too wide."]}, "run_times": {"this_property": ["Our DFT code, r²SCAN+U single point (12 atoms, 360 k-points, spin-polarised): 44 s on 4 vCPUs (AMD EPYC).", "Our DFT code, r²SCAN+U single point, 54 runs (spin-polarised): from 71 s (12 atoms, 360 k-points) to 12 min (24 atoms, 180 k-points) on 16 vCPUs, summing to 3.7 h.", "Our DFT code, PBEsol+U single point, 5 runs (12 atoms, spin-polarised): from 7 s (3×3×3 k-mesh, light settings) to 19 s (6×6×6 k-mesh) on 4 vCPUs (AMD EPYC), summing to 60 s.", "Our DFT code, PBEsol+U search for the lowest filling of the orbitals, 2 runs (12 atoms, 3×3×3 k-mesh, spin-polarised, light settings): 8 s to 2.5 min each on 4 vCPUs (AMD EPYC).", "Our DFT code, PBEsol+U relaxation (12 atoms, 5×5×5 k-mesh, spin-polarised, 6 steps): 23 s on 4 vCPUs (AMD EPYC).", "Our DFT code, PBEsol+U single point with band energies (12 atoms, 6×6×6 k-mesh, bands at 96 k-points, spin-polarised): 16 s on 16 vCPUs (AMD EPYC).", "Our DFT code, PBEsol+U single point with band energies, 2 runs (12 atoms, 6×6×6 k-mesh, spin-polarised): 22 s (bands at 17 k-points) and 28 s (bands at 25 k-points) on 4 vCPUs (AMD EPYC).", "Our DFT code, PBEsol+U DFPT permittivity and Born charges with their ground state (12 atoms, 6×6×6 k-mesh, further k-points of its own for the field's response, spin-polarised): 80 s on 16 vCPUs (AMD EPYC).", "phonopy, phonon spectrum and thermal properties from given force constants (12 atoms): 5 s on 4 vCPUs (AMD EPYC).", "phonopy, phonon density of states from given force constants (12 atoms): 3 s on 4 vCPUs (AMD EPYC).", "Together these used 61 vCPU-hours."]}}